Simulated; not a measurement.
{"formula": "Ag2MgSnS4", "space_group": "I-4", "property": "point defect", "of": {"defect": "Sn vacancy"}, "method": {"name": "HSE06 supercell at one k-point, with the atoms held where r²SCAN left them after a search in PBEsol, and corrected for its size", "program": "VASP 6.6.1, with our DFT code for the band gap and the permittivities, and pydefect 0.10.1 for the correction", "known_error": "This sort of defect wasn't checked systematically, but donors' levels deeper than 0.1 eV were 0.3 eV from measured ones on average, and anion vacancies' 0.5 eV."}, "notes": ["VASP then ran HSE06 on seven of the defect's structures and on the perfect cell, with the atoms held. Those are the states that were stable in r²SCAN or might become so, and the hybrid hasn't tested any other charge. The valence-band top is the perfect cell's highest level, moved by r²SCAN's step from its k-point to the true top, and the gap of 1.9 eV is HSE06's by our DFT code. These values leave out spin–orbit coupling, which hardly changes the ground state's gap.", "The remaining notes are on the crystal's structure and ground state.", "r²SCAN puts Cu's and Ag's filled d levels too high, so such a compound's gap is typically 0.6 to 1.1 eV too narrow, and can close."], "caution": "Some of these results are doubtful; see the notes after them.", "values": {"host_band_gap_eV": 1.93, "stable_charges": [2, -1, -2], "transition_levels": [{"charges": "+2/-1", "above_valence_band_eV": 0.99, "below_conduction_band_eV": 0.93}, {"charges": "-1/-2", "above_valence_band_eV": 1.37, "below_conduction_band_eV": 0.55}]}, "structure": {"cell": {"a": 5.84, "c": 11.214}, "sites": [["Ag", "2a", 0, 0, 0], ["Ag", "2c", 0, 0.5, 0.25], ["Mg", "2b", 0, 0, 0.5], ["Sn", "2d", 0, 0.5, 0.75], ["S", "8g", 0.2306, 0.254, 0.6254]], "relaxed_in": "r²SCAN", "starting_structure": "a calculated one from the Alexandria database"}, "ground_state": {"method": "r²SCAN", "program": "our DFT code", "energy_above_hull_meV_per_atom": 5, "magnetic_order": "none"}, "notes_on_the_results": {"notes": ["Charges from +4 to −4 were calculated, in a supercell of 48 atoms whose images lie 10.8 Å apart. There, at one mean-value k-point, away from Γ, VASP relaxed 57 defect structures with PBEsol, and then, with r²SCAN, the best at each charge that the defect held. A relaxation stops, often at its first step in the second functional, once it is predicted to gain under 4 meV more in the first or 8 meV in the second, and that gain is counted. One that runs out of steps may have up to 50 meV left. The size correction (after Kumagai and Oba) uses a static permittivity of 8.4.", "As the Fermi level rises through the gap, the defect's charge goes from +2 to −1, then −2. (+2/−1) lies 0.99 eV above the valence-band top and 0.93 eV below the conduction-band bottom. It takes more than one electron at once (negative U), and there the charge +1 lies 0.85 eV higher and 0 lies 0.48 eV higher. (−1/−2) lies 1.37 eV above the valence-band top and 0.55 eV below the conduction-band bottom.", "Counting from the valence-band top, the study from r²SCAN's energies, in the same gap, has (+2/0) at 0.79 eV; (0/−1) at 0.82 eV; (−1/−2) at 1.52 eV.", "At a charge of −2, one Ag atom nearby moves 4.3 Å, into the empty site, and then has 2 S at 2.36 Å, and two S have formed a bond of 2.11 Å. At a charge of −1, with one unpaired electron and 71% of the atoms' spin on one Ag and three S, one Ag atom nearby moves 4.0 Å, into the empty site, and then has 3 S at 2.35 to 2.55 Å, and two S have formed a bond of 2.10 Å. At a charge of +2, one S atom nearby moves 2.1 Å, into the empty site, and then has 2 S at 1.99 to 2.12 Å, while one other S atom moves 1.9 Å towards the site, and 4 atoms have between them formed 3 S–S bonds of 1.99 to 2.12 Å.", "At a charge of +2, 0 and −4 at least one starting structure didn't settle, or rearranged the whole cell, and is left out. At a charge of −2 or above, the vacancy's holes can bond the anions around it in many ways. So further starting structures brought those anions together, or moved one towards the empty site. The most promising new structures, if any, were also relaxed in r²SCAN, and count where it finds them clearly lower. A still lower one isn't ruled out.", "At a charge of −1 it has in effect become Ag on Sn's site beside a vacancy of Ag. No barrier to that change was calculated, so a plain vacancy may persist, with other levels. Only the nearest neighbours are listed, so longer bonds may be left out."]}, "run_times": {"this_property": ["Our DFT code, r²SCAN single point (8 atoms, 4×4×4 k-mesh): 9 s on 4 vCPUs (Intel Xeon).", "Our DFT code, HSE06 single point (8 atoms, 75 k-points): 37 s on 16 vCPUs (AMD EPYC).", "Our DFT code, r²SCAN single point with band energies (8 atoms, 5×5×5 k-mesh, bands at 4 k-points): 8 s on 4 vCPUs (AMD EPYC).", "Our DFT code, r²SCAN DFPT Γ-point phonons, permittivity and Born charges with their ground state (8 atoms, 128 k-points, further k-points of its own for the field's response): 54 s on 16 vCPUs (AMD EPYC).", "pydefect, finite-size charge corrections, 71 runs: 2 to 5 s each on 4 vCPUs, summing to 2.8 min.", "Its runs, timed or not, include those on the perfect crystal, and the semilocal search for the defect's structures."]}}